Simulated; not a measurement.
{"formula": "BaCaCu2As2", "space_group": "P-3m1", "property": "Bader charges", "method": {"name": "r²SCAN, with Bader's analysis of the density", "program": "our DFT code", "known_error": "In our tests on over 100 crystals, our DFT code's and VASP's mean charges of an element differed by 0.01 e in the median, and by about 0.3 e at most, in perchlorates, where our DFT code's match a calculation with all the electrons."}, "notes": ["A Bader charge is not an oxidation state: in a salt it's usually smaller, and in an alloy it also counts how the atoms share the space.", "Our own script averages the atoms' charges, and gives any maximum of the density on a bond between two like atoms of a non-metal or metalloid to those atoms.", "Electrons between the atoms, as in an electride, count as an atom's unless the density has a maximum there."], "caution": "The crystal's structure or ground state is in some doubt; see the notes after the results.", "structure": {"cell": {"a": 4.246, "c": 8.566}, "sites": [["Ba", "1a", 0, 0, 0], ["Ca", "1b", 0, 0, 0.5], ["Cu", "2d", "1/3", "2/3", 0.2794], ["As", "2d", "1/3", "2/3", 0.7269]], "relaxed_in": "r²SCAN", "starting_structure": "a calculated one from the Open Quantum Materials Database"}, "values": {"mean_charges_e": {"Ba": 1.29, "Ca": 1.44, "Cu": -0.1, "As": -1.26}, "mean_basin_volumes_Å3": {"Ba": 26.6, "Ca": 13.6, "Cu": 17.7, "As": 29.1}}, "ground_state": {"method": "r²SCAN", "program": "our DFT code", "energy_above_hull_meV_per_atom": 3, "magnetic_order": "none"}, "notes_on_the_results": {"notes": ["The remaining notes are on the crystal's structure and ground state.", "The ground state's bands, in r²SCAN, touch or overlap only slightly, and that functional can close a real gap."]}, "run_times": {"this_property": ["Our DFT code, r²SCAN single point with Bader charges (6 atoms, 882 k-points): 17 s on 4 vCPUs (AMD EPYC)."]}}